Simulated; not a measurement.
{"formula": "TbErAg2Se4", "space_group": "Cmm2", "property": "point defect", "of": {"defect": "Tb on Er's site"}, "method": {"name": "HSE06 supercell at one k-point, with the atoms held where r²SCAN left them after a search in PBEsol, and corrected for its size, with the 4f electrons of Tb held in the core, as many as Tb³⁺ has", "program": "VASP 6.6.1, with our DFT code for the band gap and the permittivities, and pydefect 0.10.1 for the correction", "known_error": "This sort of defect wasn't checked systematically, but donors' levels deeper than 0.1 eV were 0.3 eV from measured ones on average, and anion vacancies' 0.5 eV; any level at which the 4f shell of Tb gains or loses an electron is missing, and so is any charge that needs one."}, "notes": ["Charges from +2 to −2 were calculated, in a supercell of 48 atoms whose images lie 9.6 Å apart. There, at one mean-value k-point, away from Γ, VASP relaxed 15 defect structures with PBEsol, and then, with r²SCAN, the best at each charge that the defect held. A relaxation stops, often at its first step in the second functional, once it is predicted to gain under 4 meV more in the first or 8 meV in the second, and that gain is counted. One that runs out of steps may have up to 50 meV left. The size correction (after Kumagai and Oba) uses a static permittivity of 17.3 to 17.9 by axis.", "An electron that might trap itself beside it wasn't sought. Only the nearest neighbours are listed, so longer bonds may be left out.", "The remaining notes are on the crystal's structure and ground state.", "Tb and Er are calculated as trivalent, with their 4f electrons held in the core, so those moments and levels are left out. Their PAW files are pslibrary's, regenerated with an added f projector that was set by agreement with VASP.", "r²SCAN puts Cu's and Ag's filled d levels too high, so such a compound's gap is typically 0.6 to 1.1 eV too narrow, and can close."], "values": {"host_band_gap_eV": 1.82, "stable_charges": [0], "transition_levels": []}, "structure": {"cell": {"a": 9.553, "b": 9.552, "c": 4.262}, "sites": [["Ag", "4c", 0.25, 0.25, 0], ["Tb", "2a", 0, 0, 0.2108], ["Er", "2b", 0, 0.5, 0.7845], ["Se", "4d", 0.204, 0, 0.7191], ["Se", "4e", 0, 0.3005, 0.2757]], "relaxed_in": "r²SCAN", "starting_structure": "a calculated one from the Open Quantum Materials Database"}, "ground_state": {"method": "r²SCAN", "program": "our DFT code", "energy_above_hull_meV_per_atom": 0, "magnetic_order_without_4f_moments": "none"}, "notes_on_the_results": {"notes": ["VASP then ran HSE06 on one of the defect's structures and on the perfect cell, with the atoms held. Those are the states that were stable in r²SCAN or might become so, and the hybrid hasn't tested any other charge. The valence-band top is the perfect cell's highest level, moved by r²SCAN's step from its k-point to the true top, and the gap of 1.8 eV is HSE06's by our DFT code. The 4f electrons of Tb and Er are held in the core, so any band edge, level or trapping that they would bring is left out.", "The defect is neutral at every Fermi level, with no level found in the gap. No positive state was found to be stable in the gap. No negative state was found to be stable in the gap.", "Counting from the valence-band top, the study from r²SCAN's energies, in the same gap, has no level in the gap.", "At a charge of 0, it has 6 Se at 2.85 to 2.92 Å and 2 Ag at 3.48 Å, where Er had 6 Se at 2.83 to 2.89 Å and 2 Ag at 3.50 Å."]}, "run_times": {"this_property": ["Our DFT code, r²SCAN single point (8 atoms, 48 k-points): 22 s on 4 vCPUs (Intel Xeon).", "Our DFT code, HSE06 single point with band energies (8 atoms, 105 k-points, bands at 3 k-points): 94 s on 16 vCPUs (AMD EPYC).", "Our DFT code, r²SCAN single point with band energies (8 atoms, 108 k-points, bands at 4 k-points): 29 s on 4 vCPUs (Intel Xeon).", "Our DFT code, r²SCAN DFPT Γ-point phonons, permittivity and Born charges with their ground state (8 atoms, 128 k-points, 1,024-point k-mesh for the field's response in a reduced basis): 8.3 min on 16 vCPUs (Intel Xeon).", "pydefect, finite-size charge corrections, 13 runs: 2 to 3 s each on 4 vCPUs (Intel Xeon), summing to 28 s.", "Its runs, timed or not, include those on the perfect crystal, and the semilocal search for the defect's structures."]}}